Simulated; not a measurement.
{"formula": "C4H4BrN2NaO3", "space_group": "C2/c", "property": "band gap under pressure", "method": {"name": "r²SCAN+rVV10, from cells of slightly less and more volume with the shape and atoms relaxed, at 0 K", "program": "dft", "known_error": "In our tests of r²SCAN on nine mostly stiff crystals without moments, the gap's dE/d ln V was on average 1.0 eV from the measured one and its dE/dP 7 meV per GPa, though a soft crystal's error per GPa can be many times that."}, "notes": ["The remaining notes are on the crystal's structure and ground state.", "The gap in r²SCAN+rVV10 is typically 20 to 30% too narrow, by our tests."], "caution": "Some of these results are doubtful; see the notes after them.", "structure": {"cell": {"a": 14.031, "b": 7.128, "c": 13.854, "beta": 103.03}, "sites": [["Na", "4e", 0, 0.1212, 0.25], ["Na", "4e", 0, 0.6339, 0.25], ["C", "8f", 0.1132, 0.1022, 0.6157], ["C", "8f", 0.1657, 0.083, 0.4599], ["C", "8f", 0.2135, 0.0473, 0.6699], ["C", "8f", 0.2246, 0.4556, 0.8915], ["O", "8f", 0.0454, 0.1258, 0.6565], ["O", "8f", 0.1535, 0.3596, 0.8571], ["O", "8f", 0.1489, 0.1151, 0.3709], ["N", "8f", 0.101, 0.1347, 0.5164], ["N", "8f", 0.2505, 0.493, 0.9917], ["H", "8f", 0.0377, 0.2005, 0.4791], ["H", "8f", 0.2044, 0.4464, 0.0349], ["H", "8f", 0.2107, 0.0359, 0.2349], ["H", "8f", 0.2483, 0.3221, 0.3021], ["Br", "8f", 0.0847, 0.3701, 0.125]], "relaxed_in": "r²SCAN+rVV10", "starting_structure": "a measured one from the Crystallography Open Database"}, "values": {"gap_slope_with_pressure_meV_per_GPa": 40.0, "gap_slope_with_log_volume_eV": -0.85, "least_direct_gap_slope_with_log_volume_eV": -0.91, "hydrostatic_bulk_modulus_GPa": 21.3}, "ground_state": {"method": "r²SCAN+rVV10", "program": "dft", "energy_above_hull_meV_per_atom": 88, "band_gap_eV": 3.58, "magnetic_order": "none"}, "notes_on_the_results": {"notes": ["With 2% less and more volume (steps of 0.02 in ln V), and the shape and atoms relaxed, the pressure changes by +0.45 and −0.40 GPa, which is a bulk modulus of 21.3 GPa. Each 1% of volume changes a by 0.12%, b by 0.67% and c by 0.18%, and the angles too.", "The r²SCAN+rVV10 gap changes by +17 meV when squeezed and by −17 meV when stretched, so dE/d ln V is −0.85 eV and dE/dP is 40.0 meV per GPa.", "The least direct gap changes by +19 meV when squeezed and by −17 meV when stretched, so its dE/d ln V is −0.91 eV and its dE/dP is 42.9 meV per GPa.", "A slope of under 1 eV in the volume is within the method's error, so even its sign is unsure.", "The remaining notes are on the crystal's structure and ground state.", "Its volume ends 5% smaller than in the measured structure from which it began."]}, "run_times": {"this_property": ["r²SCAN+rVV10 relaxation in a fixed cell, 7 runs (60 atoms, 72 k-points): from 29 s (5 steps) to 82 s (3 steps) on 16 vCPUs, summing to 5.9 min.", "r²SCAN+rVV10 single point with band energies, 3 runs (60 atoms, 16 k-points): from 10 s (bands at 27 k-points) to 17 s (bands at 26 k-points) on 16 vCPUs (AMD EPYC), summing to 40 s.", "Together these used 1.7 vCPU-hours."]}}